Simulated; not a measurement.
{"property": "capture of carriers at a defect's level", "host": "α-Al₂O₃", "formula": "Al2O3", "space_group": "R-3c", "defect": "Ga on a site of Al next to a vacancy of O", "symbol": "Ga_Al–v_O", "level": "(+2/+1)", "method": "Every value is calculated by DFT, and not measured, in our plane-wave PAW DFT code. Each is under its method's name: the screened hybrid HSE06; DD-r²SCAN, which is r²SCAN with a share of 1/ε∞ = 0.322 of unscreened exact exchange; the middle-range hybrid HISS; or plain r²SCAN, whose gap is too narrow. The cell has 190 sites, on r²SCAN's lattice, with one mean-value k-point and smooth cutoffs centred on 510 eV (HSE06 and HISS) and 540 eV (DD-r²SCAN and r²SCAN). Each charge's start came from a search of many sites, shapes and spins in r²SCAN and HSE06, on an earlier build. HSE06 relaxed those starts. To find two states that a downhill path joins, one charge's structure is then given the other charge and relaxed. Each method relaxed both states at those spins, and followed each along the line through the minima, with closed shells kept unpolarised. Lower electronic states were searched for at both minima's structures, and not at the other points. The points take a looser SCF tolerance than the default, which moved a test's energy by under 0.2 meV. Where the carrier leaves its orbital on the defect, the difference of the two curves is extended as a straight line. Levels have Kumagai and Oba's correction (Phys. Rev. B 89, 195205), and count from that method's own band edges. The ions beyond the cell are added, as a second vibration that a point charge displaces, to the relaxation energies, Huang–Rhys factors, light, barriers and cross-sections. Cross-sections follow Alkauskas, Yan and Van de Walle (Phys. Rev. B 90, 075202), on each method's anharmonic curves. All take HSE06's electron–phonon coupling with the bands within 26 meV of the edge, uncorrected for the cell's charge, and a point charge's Sommerfeld factor at HSE06's harmonic mean mass. That analysis is by our own code. There is no spin–orbit coupling, dispersion term, vibrational entropy or narrowing of the gap by vibrations.", "lab_check": {"result": "This kind missed most of the marks that were set before it was compared with measurements. Only its levels passed. The figures are HSE06's, mostly for Si, Ge and GaN, and no gate oxide or silicon nitride was checked.", "levels": "Passed in HSE06 and DD-r²SCAN, and missed in the other two. 55 of 57 were found, and missed by 0.13 eV on average (10% of the gap), and by up to 0.67. DD-r²SCAN's missed by 0.13, HISS's by 0.18 and r²SCAN's by 0.28. Differences within a host missed by 0.14 eV, which is 90% of their mean size, though those over 0.2 eV had the right sign in 93% of pairs. The only three in oxides (Ga₂O₃ and ZnO) were all about 0.4 eV too shallow (34 to 71% of their depth). HSE06's gaps of GaN and AlN are 8% too narrow, and the other hybrids' 5 to 16% too wide. Oxides' gaps may be further off.", "relaxation_energies": "Missed. 20 were too large by 0.17 eV on average (53% of the measured mean), as an offset and not a factor, and the other hybrids' were larger still. In GaN about 0.07 eV of that comes from how the measured ones are defined. Changes within a host were good to 28%, and those over 0.1 eV had the right sign in 96% of pairs. Ten phonon energies were 37% too low, largely as they leave out the ions beyond the cell.", "light": "Missed. All 16 energies were too low, by 0.45 eV on average (17%; DD-r²SCAN's missed by 12% and HISS's by 11%) and by up to 1.3 in ZnO, though changes over 0.2 eV within a host all had the right sign. Ten widths in GaN were within 11% on average, but their order was unreliable.", "cross_sections": "Missed badly. 30 of 44 got a value. The 16 that release under three times their relaxation energy were off by a median factor of 10, and by up to 10⁵. The other 14 were off by a median factor of about 6,000, and by up to 10¹⁰ or more, nearly all too low, as were all 7 at attractive centres.", "barriers": "Missed. The cross-sections' own had a value for only 11, which missed by 0.02 eV on average, or as much as their size. Of the 16 classical barriers on the curves, 8 were under 0.1 eV, and the rest were 0.12 to 2.3 eV. So a high barrier or a small cross-section here doesn't show that the real capture is slow."}, "known_error": "A random sample, of 69 levels of 25 defects, was repeated in HSE06 in a cell about twice as large, at one k-point. In gaps over 2 eV the levels moved by 0.3% of the gap on average, the relaxation energies by 1.5% of their mean and the barriers by 5% of theirs. In narrower gaps those were 1.3%, 7% and 27%, the last mostly in a few cases. Cross-sections typically moved under twofold, but at worst by over 10⁵ (in Ge). By the later, fuller set of those repeats, about one in nine distances between the minima, and one in seven Huang–Rhys factors, moved by 10% or more. Searching 26 crossings in all coordinates changed their barriers by about 20% of their mean, and lowered 5 by over 0.1 eV. In a small cell, VASP's HSE06 repeated 172 sums of the two relaxation energies to 0.3% of their mean in the wider gaps, and to 0.5% in the narrower. In one more it ended in another electronic state, and was 55% higher. A barrier that rests on an extended curve is rough. Searching 61 defects again, with three times the random moves, found a lower state at 7 of their 183 stable charges (4%).", "definitions": "Q is the mass-weighted distance along the straight line from the higher charge's minimum (x = 0) to the lower's (x = 1). A charge's relaxation energy is its energy at the other's structure above its own minimum. Its phonon energy is from the cell's curvature along Q about that minimum, and its Huang–Rhys factor counts the phonons in its relaxation. A barrier on the curves is the least classical energy at which the two states meet, with the carrier at its band's edge. Tunnelling or a crossing off the line can make a real activation energy far lower, and a repulsive centre's field adds to it. Marcus's is (released − λ)²/4λ, for the mean relaxation energy λ, where the two are within twofold. A capture is inverted if it releases more than the final charge's relaxation energy. Light's energies are vertical ones, between the level and that band's edge. They're given where they lie in the gap and both charges keep the carrier on the defect, and don't show that it glows. A width is at half height, for a Gaussian. It takes one vibration along the line for all those in the cell, and so is narrower than they would give wherever soft and stiff ones both take part. A cross-section is for direct capture by many phonons alone, into one final structure, and is the coefficient over √(3kT/m), with the density-of-states mass. It leaves out capture through excited or hydrogen-like states, other vibrations, Auger capture and light, so a real one can be far larger. The carrier is taken to be in its band, though many oxides trap holes by themselves. A host's atom between the sites, with an empty site beside it, has sometimes just swung aside by about 1 Å, with its bonds whole. A small v is a vacancy.", "notes_with_values_in_HSE06_unless_they_name_another_method": ["Some of these results are doubtful; see the notes after them."], "band_gap_eV": {"HSE06": 8.11, "DD-r²SCAN": 10.15, "HISS": 9.45, "r²SCAN": 7.15}, "level_above_valence_band_eV": {"HSE06": 3.48, "DD-r²SCAN": 4.53, "HISS": 4.19, "r²SCAN": 2.62}, "distance_between_the_minima_u½Å": {"HSE06": 1.96, "DD-r²SCAN": 1.95, "HISS": 1.96, "r²SCAN": 1.94}, "longest_move_of_an_atom_Å": {"HSE06": 0.17, "DD-r²SCAN": 0.17, "HISS": 0.17, "r²SCAN": 0.17}, "part_of_each_relaxation_energy_from_ions_beyond_the_cell_eV": 0.39, "states": [{"charge": 2, "net_spin_μB": 0, "structure_in_HSE06": "One Ga lies on a 6-fold site of Al, with 5 O at 1.81 to 2.05 Å. A 4-fold site of O is empty, 2.17 Å from the Ga.", "relaxation_energy_eV": {"HSE06": 1.51, "DD-r²SCAN": 1.59, "HISS": 1.61, "r²SCAN": 1.47}, "phonon_energy_meV": {"HSE06": 50, "DD-r²SCAN": 52, "HISS": 52, "r²SCAN": 49}, "Huang_Rhys_factor": {"HSE06": 26.0, "DD-r²SCAN": 27.0, "HISS": 27.0, "r²SCAN": 25.0}}, {"charge": 1, "net_spin_μB": 1, "structure_in_HSE06": "One Ga lies on a 6-fold site of Al, with 5 O at 1.87 to 2.05 Å. A 4-fold site of O is empty, 2.05 Å from the Ga.", "relaxation_energy_eV": {"HSE06": 1.52, "DD-r²SCAN": 1.59, "HISS": 1.6, "r²SCAN": 1.5}, "phonon_energy_meV": {"HSE06": 50, "DD-r²SCAN": 52, "HISS": 52, "r²SCAN": 50}, "Huang_Rhys_factor": {"HSE06": 26.0, "DD-r²SCAN": 27.0, "HISS": 27.0, "r²SCAN": 26.0}}], "electron_capture": {"reaction": "Ga_Al–v_O(+2) + e⁻ → Ga_Al–v_O(+1)", "centre": "attractive", "energy_released_eV": {"HSE06": 4.64, "DD-r²SCAN": 5.62, "HISS": 5.25, "r²SCAN": 4.54}, "barrier_rests_on_an_extended_curve_in": "DD-r²SCAN and HISS", "barrier_on_the_curves_eV": {"DD-r²SCAN": "over 2.5"}, "Marcus's_barrier_eV": {"HSE06": 1.61, "DD-r²SCAN": "over 2.5", "HISS": 2.07, "r²SCAN": 1.57}, "emitted_light_eV": {"HSE06": 3.11, "DD-r²SCAN": 4.03, "HISS": 3.65, "r²SCAN": 3.04}, "its_width_at_0_K_eV": {"HSE06": 0.73, "DD-r²SCAN": 0.75, "HISS": 0.75, "r²SCAN": 0.73}, "absorbed_light_that_frees_the_carrier_eV": {"HSE06": 6.15, "DD-r²SCAN": 7.21, "HISS": 6.86, "r²SCAN": 6.0}, "doubts_on_the_cross_section": "In HSE06 the capture releases over three times its relaxation energy, where one vibration gives far too little, and other routes usually take over. An attractive centre often captures much faster through its hydrogen-like states.", "direct_multiphonon_cross_section_at_300_K_cm²": {"HSE06": 1.3e-24, "DD-r²SCAN": "under 1e-24", "HISS": "under 1e-24", "r²SCAN": 3.3e-24}, "in_HSE06": {"coupling_eV_per_u½Å": 0.13, "coupling_taken_at": "Ga_Al–v_O(+1)", "Sommerfeld_factor_at_300_K": 20.0, "coefficient_at_300_K_cm³_per_s": 2.5e-17, "cross_section_cm²": {"150 K": "under 1e-24", "450 K": 1.6e-23}}}, "hole_capture": {"reaction": "Ga_Al–v_O(+1) + h⁺ → Ga_Al–v_O(+2)", "centre": "repulsive", "energy_released_eV": {"HSE06": 3.48, "DD-r²SCAN": 4.53, "HISS": 4.19, "r²SCAN": 2.62}, "Marcus's_barrier_eV": {"HSE06": 0.63, "DD-r²SCAN": 1.36, "HISS": 1.04, "r²SCAN": 0.22}, "emitted_light_eV": {"HSE06": 1.97, "DD-r²SCAN": 2.94, "HISS": 2.58, "r²SCAN": 1.15}, "its_width_at_0_K_eV": {"HSE06": 0.73, "DD-r²SCAN": 0.76, "HISS": 0.76, "r²SCAN": 0.71}, "absorbed_light_that_frees_the_carrier_eV": {"HSE06": 5.0, "DD-r²SCAN": 6.12, "HISS": 5.8, "r²SCAN": 4.11}, "direct_multiphonon_cross_section_at_300_K_cm²": {"HSE06": 1e-24, "DD-r²SCAN": "under 1e-24", "HISS": "under 1e-24", "r²SCAN": 2.3e-21}, "in_HSE06": {"coupling_eV_per_u½Å": 0.0049, "coupling_taken_at": "Ga_Al–v_O(+2)", "Sommerfeld_factor_at_300_K": 0.0013, "coefficient_at_300_K_cm³_per_s": 8.3e-18, "cross_section_cm²": {"150 K": "under 1e-24", "450 K": 1.2e-23}}}, "agreement_between_methods": {"the_level_lies": {"in the gap's lower half": "HSE06, DD-r²SCAN, HISS and r²SCAN"}, "the_lower_barrier_on_the_curves_is": {"the hole's": "HSE06, DD-r²SCAN, HISS and r²SCAN"}, "the_electron's_capture_is": {"inverted": "HSE06, DD-r²SCAN, HISS and r²SCAN"}, "the_hole's_capture_is": {"inverted": "HSE06, DD-r²SCAN, HISS and r²SCAN"}, "range_of_λ_among_the_hybrids_as_percent_of_its_mean": 6}, "atoms_in_HSE06": {"orbital_that_takes_the_carrier": "By Löwdin's projections at x = 0.5 and one k-point, which can make like atoms differ, it has 19% on Al3 (mostly p), 18% on Al1 (mostly p), 12% on Ga1 (mostly p) and 10% on Al2 (mostly p), and 2% on the half of the atoms that is furthest from the defect.", "bonds_and_near_distances_that_change_most_Å_from_+2_to_+1": ["Al1–Al3 3.760 → 3.462", "Al1–Ga1 3.967 → 3.698", "Al2–Al3 3.976 → 3.747", "O7–Al3 1.776 → 1.867", "Al1–O6 1.779 → 1.869", "Al4–O4 1.962 → 1.905", "O2–Al5 2.040 → 1.986", "Al6–O5 1.952 → 1.898", "O1–Ga1 1.812 → 1.866"], "shortest_distances_between_a_vacancy's_neighbours_Å": ["Al–Ga 2.94 → 2.80 (2.65 in the perfect crystal)", "Al–Ga 3.12 → 2.92 (2.79 in the perfect crystal)", "Al–Al 3.12 → 2.96 (2.79 in the perfect crystal)", "Al–Al 3.76 → 3.46 (3.22 in the perfect crystal)", "Al–Ga 3.97 → 3.70 (3.50 in the perfect crystal)", "Al–Al 3.98 → 3.75 (3.50 in the perfect crystal)"], "columns": "atom | place at x = 0, in Å from the defect's middle | move to x = 1, in Å | moments at x = 0 and 1, in μB | Bader charges likewise", "nearest_atoms": ["Ga1 | 0.78 -0.01 0.75 | -0.08 0.01 -0.09 | 0.00 0.13 | 1.99 1.79", "O1 | 2.45 -0.10 1.45 | -0.05 0.00 -0.02 | 0.00 0.00 | -1.60 -1.61", "O2 | -0.12 1.50 1.37 | 0.02 0.03 0.04 | 0.00 0.02 | -1.59 -1.61", "O3 | -0.31 -1.41 1.39 | 0.02 -0.01 0.04 | 0.00 0.04 | -1.60 -1.62", "O4 | 1.34 -1.21 -0.76 | 0.05 -0.03 -0.02 | 0.00 0.04 | -1.63 -1.66", "O5 | 1.31 1.24 -0.79 | 0.05 0.03 0.00 | 0.00 0.04 | -1.64 -1.67", "Al1 | -1.85 1.59 -1.75 | 0.08 -0.12 0.09 | 0.00 0.18 | 2.56 2.38", "Al2 | 0.82 0.03 -2.20 | -0.05 -0.01 0.06 | 0.00 0.11 | 2.57 2.54", "Al3 | -1.86 -1.59 0.26 | 0.09 0.12 -0.08 | 0.00 0.18 | 2.56 2.36", "Al4 | 3.09 -1.38 0.09 | -0.02 0.01 0.00 | 0.00 0.00 | 2.59 2.59", "Al5 | 0.68 2.77 2.75 | -0.01 0.00 0.00 | 0.00 0.00 | 2.59 2.59", "Al6 | 3.09 1.39 -1.60 | -0.01 0.00 0.00 | 0.00 0.00 | 2.59 2.59", "O6 | -2.45 2.73 -2.98 | 0.01 -0.06 0.05 | 0.00 0.00 | -1.73 -1.73", "O7 | -2.46 -2.72 1.49 | 0.01 0.06 -0.05 | 0.00 0.00 | -1.73 -1.73"]}, "curves_in_HSE06": {"columns": "x | Q in u½Å | the cell's energy in eV above its own minimum, of Ga_Al–v_O(+2) | of Ga_Al–v_O(+1). Brackets mark a point that the curve leaves out, as one charge's electrons are changing their state there or before it, and a dash one that wasn't obtained.", "points": ["-1.11 | -2.17 | 1.402 | 4.782", "-0.73 | -1.43 | 0.602 | 3.284", "-0.35 | -0.69 | 0.141 | 2.046", "0.00 | 0.00 | 0.000 | 1.129", "0.25 | 0.49 | 0.071 | 0.640", "0.50 | 0.98 | 0.281 | 0.286", "0.75 | 1.47 | 0.630 | 0.072", "1.00 | 1.96 | 1.115 | 0.000", "1.35 | 2.64 | 2.014 | 0.142", "1.72 | 3.36 | 3.220 | 0.602", "2.09 | 4.09 | 4.689 | 1.401", "2.48 | 4.86 | 6.419 | 2.598"]}, "host_crystal": {"primitive_cell_Å": ["-4.7596 0.0000 0.0000", "2.3798 -4.1219 0.0000", "-2.3798 1.3740 4.3321"], "supercell_matrix": [[-2, -3, -1], [0, 2, -1], [3, 0, -1]], "nearest_image_Å": 12.7, "means_over_directions_in_r²SCAN": {"optical_permittivity": 3.1, "static_permittivity": 10.1, "mean_longitudinal_optical_phonon_meV": 108}, "masses_of_one_band_and_valley_in_HSE06": {"electron": {"density_of_states": 0.38, "harmonic_mean": 0.38}, "hole": {"density_of_states": 2.1, "harmonic_mean": 0.9}}}, "notes_on_the_results": {"notes_with_values_in_HSE06_unless_they_name_another_method": ["This Ga_Al–v_O(+1) lies 0.21 eV above the lowest that was found at that charge, and so is metastable. The level between the two charges' lowest states is at 3.27 eV from the valence band's edge.", "Ga_Al–v_O(+1) is never the lowest charge (a negative U), by at least 0.03 eV: +2 and 0 are equal at 3.24 eV from the valence band's edge."]}, "run_times": ["HSE06 relaxation and search for lower electronic states in our DFT code, 4 runs (189 atoms): 19 to 27 s each on one H100.", "HSE06 in our DFT code: both charges' relaxations, the points of both curves, and the searches for lower electronic states (189 atoms): 133 s on one H100.", "HSE06 relaxation of the perfect supercell, and band edges in the primitive cell, in our DFT code (190 atoms): 22 s on one H200.", "HSE06 electron–phonon couplings with the band edges in our DFT code (189 atoms): 104 s on one H100.", "DD-r²SCAN in our DFT code: both charges' relaxations, the points of both curves, and the searches for lower electronic states (189 atoms): 184 s on one H100.", "DD-r²SCAN relaxation of the perfect supercell, and band edges in the primitive cell, in our DFT code (190 atoms): 14 s on one H200.", "HISS in our DFT code: both charges' relaxations, the points of both curves, and the searches for lower electronic states (189 atoms): 172 s on one H100.", "HISS relaxation of the perfect supercell, and band edges in the primitive cell, in our DFT code (190 atoms): 28 s on one H200.", "r²SCAN in our DFT code: both charges' relaxations, the points of both curves, and the searches for lower electronic states (189 atoms): 620 s on 32 vCPUs (AMD EPYC 9755).", "r²SCAN relaxation of the perfect supercell, and band edges in the primitive cell, in our DFT code (190 atoms): 12 s on 32 vCPUs (AMD EPYC)."]}